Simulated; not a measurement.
{"material": "amorphous SiO₂/largely crystalline HfO₂ with an oxide layer of 75% Ba and 25% W", "family": "dipole layers between amorphous silica and largely crystalline hafnia", "design": {"dopant": "W", "codopant": "Ba", "share": 75}, "added_cations_1e14_per_cm2": {"Ba": 5.44, "W": 1.81}, "method": "Learned potentials made this structure. NEP89 quenched the two films, and PET-MAD relaxed them, and then, with every mass set to 25 u, melted the middle of the stack at 5000 K, held it at 3200 K for 4.5 ps, cooled it to 1400 K in 9 ps and then to 100 K, and relaxed it. r²SCAN at 500 eV (PAW, Γ point, dipole correction) then relaxed it for up to 12 steps, towards 0.12 eV/Å. Atoms tagged 0 stayed where the potentials put them, and those tagged 2 moved as one body. The undoped stacks' and crystalline oxides' values were calculated beforehand in the DFT code, with the same PAW files. A threshold shift is the vacuum step of a blank, which is the same stack with a layer of HfO₂, less this stack's.", "check_against_measurements": "This method missed its check: for six elements, differences between mean shifts were 0.32 V off, where 0.25 was allowed and predicting no change gives 0.44. That supports a large change's direction, and not its size. The other quantities are unchecked. No measured shift was compared for Ba. No measured shift was compared for W.", "limits": "There is no silicon channel, gate metal or fixed charge, and the layer was put at the interface by hand. The potentials have no explicit long-range electrostatics. PET-MAD's energies favour large dipoles more than r²SCAN's do, so it probably exaggerates differences between layers. The slab's free faces can set its gap. The melt's height is fixed by an assumed volume for each oxide, which the added thickness mostly repeats.", "note": "This is one small glass. Its step scatters from glass to glass by 0.6 to 1.2 V, depending on the layer, so only the mean of many is a prediction. A state's shares are as the DFT code divides it among the atoms, and another division would give other shares.", "zero_of_the_shifts": "The blank only adds HfO₂ to HfO₂, which should shift nothing, yet its vacuum step lies 0.26 ± 0.05 V from that of the stack with no layer, for an unknown cause. So the zero of these shifts is unsure by about that much, and those from the blank were mostly more negative than the measured ones.", "threshold_shift_of_all_cells_V": {"mean": -1.109, "standard_error": 0.077, "cells": 126, "mean_from_the_stack_with_no_layer": -0.844}, "r2SCAN": {"vacuum_step_hafnia_less_silica_eV": -0.901, "slab_gap_eV": 3.224, "highest_filled_state_shares": {"O": 0.95, "Si": 0.0, "Hf": 0.05, "W": 0.0, "Ba": 0.0}, "lowest_empty_state_shares": {"O": 0.39, "Si": 0.0, "Hf": 0.09, "W": 0.51, "Ba": 0.01}, "threshold_shift_V": -0.96, "largest_force_left_eV_per_angstrom": 0.062, "dopants": {"Ba": {"effective_coordination_number": 6.27, "oxygen_bond_angstrom": 2.761, "share_of_its_oxygens_on_Si": 0.39, "share_of_its_oxygens_on_Hf": 0.61}, "W": {"effective_coordination_number": 4.6, "oxygen_bond_angstrom": 1.837, "share_of_its_oxygens_on_Si": 0.0, "share_of_its_oxygens_on_Hf": 0.8}}, "Si_O_Si_bridges": 44, "oxygens_on_one_Si": 8, "O_O_bonds": 0}, "structure_from_the_learned_potentials": {"cell_angstrom": [10.5, 10.5, 30.0], "elements": "O O O O Si O Si O O O O O Si O O Si Si Si O Si Si O O O Si O Si O O Si O O O Si O O O O O Si Si O O Si O O O O O Si Si O O O O O O Si Si O Si O O O Si Si O O Si O O Si O Hf Hf O O O O O O O O O O O O Hf O O Hf Hf O O O Hf Hf O O Hf O Hf Hf O Hf Hf Hf Hf O O Hf O Hf O O O O O O O O O O Hf O O O O Hf Hf Hf Hf O O O O Hf O Hf O O Hf O O O O O O W O Ba Ba Ba O O Ba O Ba O O O Ba W O", "tags": "01001111001000010100011011110001001000001110110010001011111100011010110121211222221112211222122211121112112111222212111121112122211212222221211111111111111111111111", "positions_angstrom": [[7.958, 3.794, 7.739], [6.337, 8.791, 10.145], [5.118, 6.359, 5.439], [9.864, 5.05, 6.188], [2.884, 9.707, 9.652], [0.761, 2.864, 9.851], [3.236, 4.734, 10.97], [5.775, 0.234, 11.791], [9.252, 0.925, 7.89], [0.346, 1.408, 5.758], [4.659, 1.185, 13.915], [6.62, 9.999, 7.753], [1.799, 3.466, 8.702], [5.679, 4.941, 7.528], [5.818, 0.955, 5.58], [8.369, 10.325, 13.6], [1.825, 1.175, 6.435], [6.998, 10.004, 11.017], [1.164, 7.209, 6.646], [4.845, 2.131, 6.131], [5.746, 4.946, 5.895], [6.433, 3.52, 9.802], [5.943, 2.875, 12.334], [1.703, 10.051, 6.441], [0.91, 1.395, 10.559], [6.586, 7.354, 12.7], [7.82, 6.506, 12.06], [7.42, 4.938, 11.801], [5.318, 7.782, 7.769], [0.31, 5.913, 7.22], [3.46, 8.271, 6.094], [2.459, 6.123, 10.592], [8.858, 8.914, 8.92], [5.643, 9.071, 8.702], [2.824, 8.708, 10.948], [2.117, 8.838, 8.519], [7.311, 4.863, 5.43], [4.976, 3.59, 5.379], [1.847, 2.175, 7.723], [2.095, 8.552, 6.921], [9.528, 7.537, 9.541], [1.755, 10.338, 13.809], [7.711, 0.533, 10.0], [9.296, 1.217, 6.261], [8.813, 6.514, 13.378], [3.121, 3.85, 9.559], [4.357, 10.012, 9.02], [9.771, 6.56, 8.245], [8.484, 6.94, 10.636], [6.4, 3.652, 8.212], [5.002, 7.804, 6.169], [8.697, 2.614, 5.685], [0.403, 7.747, 10.366], [8.28, 0.032, 5.712], [10.289, 0.312, 10.141], [9.784, 0.529, 13.938], [2.648, 4.097, 12.304], [9.025, 0.027, 9.185], [5.895, 1.386, 12.972], [1.522, 7.295, 12.8], [6.719, 10.214, 6.116], [3.318, 1.574, 5.857], [5.481, 2.404, 7.641], [0.76, 1.709, 12.13], [0.838, 1.125, 13.684], [8.514, 4.124, 6.243], [2.302, 0.639, 10.133], [6.064, 8.851, 5.491], [6.149, 4.093, 11.277], [8.15, 9.645, 12.124], [1.253, 4.799, 7.952], [1.756, 7.441, 11.234], [6.256, 2.357, 22.798], [8.751, 9.608, 20.54], [7.721, 2.354, 24.19], [10.248, 8.005, 21.018], [7.875, 3.92, 20.446], [1.003, 5.857, 22.801], [1.004, 9.361, 22.797], [1.006, 2.36, 22.807], [8.979, 9.37, 22.6], [3.767, 7.611, 24.556], [7.87, 0.815, 19.81], [10.038, 2.883, 18.569], [8.339, 6.706, 16.4], [6.573, 4.102, 24.62], [3.73, 9.371, 22.601], [0.761, 7.96, 19.404], [7.31, 1.056, 13.737], [3.766, 4.109, 24.567], [5.143, 7.605, 23.091], [7.726, 5.854, 24.189], [5.422, 4.701, 20.85], [1.328, 7.61, 24.609], [8.982, 2.358, 22.608], [5.137, 0.607, 23.09], [2.325, 10.457, 17.695], [9.978, 6.336, 18.642], [2.38, 7.306, 20.373], [10.387, 0.61, 23.092], [6.182, 5.642, 15.13], [3.74, 5.846, 20.447], [3.817, 9.234, 20.474], [6.579, 7.605, 24.616], [6.7, 4.799, 16.812], [8.152, 7.471, 18.278], [7.726, 9.359, 24.186], [1.497, 3.137, 19.5], [10.149, 0.598, 20.974], [4.843, 0.324, 20.946], [2.476, 5.857, 24.186], [6.253, 9.356, 22.801], [2.474, 2.358, 24.195], [9.013, 4.109, 24.563], [0.136, 3.671, 20.93], [1.322, 0.607, 24.619], [2.554, 1.725, 18.553], [2.931, 4.062, 20.365], [8.442, 3.842, 16.575], [7.736, 7.685, 20.325], [9.013, 0.606, 24.565], [9.472, 9.032, 18.714], [1.79, 7.705, 17.396], [7.182, 5.7, 20.747], [6.57, 0.607, 24.615], [1.56, 4.457, 17.958], [3.764, 0.61, 24.563], [1.325, 4.111, 24.621], [10.391, 7.61, 23.088], [9.088, 2.374, 20.451], [10.0, 4.748, 17.423], [10.39, 4.106, 23.095], [0.672, 5.592, 16.024], [8.98, 5.86, 22.604], [9.018, 7.611, 24.557], [3.733, 5.855, 22.604], [2.475, 9.362, 24.185], [3.731, 2.362, 22.609], [5.138, 4.103, 23.095], [1.073, 2.433, 14.589], [6.254, 5.853, 22.804], [7.237, 7.264, 14.67], [4.966, 7.56, 20.926], [5.359, 3.506, 17.064], [7.007, 5.767, 18.656], [3.682, 5.925, 18.328], [6.185, 0.642, 16.771], [4.834, 5.02, 11.194], [2.37, 6.022, 17.054], [3.292, 5.993, 15.592], [3.707, 3.314, 14.746], [0.325, 4.55, 13.143], [3.905, 9.176, 13.419], [3.637, 10.006, 16.168], [1.937, 9.652, 19.528], [8.932, 1.048, 16.833], [5.696, 8.562, 15.353], [0.377, 8.365, 14.922], [4.342, 9.581, 18.493], [8.27, 9.165, 14.716], [0.66, 10.346, 16.808], [5.296, 2.341, 19.455], [5.36, 9.616, 16.845], [6.659, 8.665, 17.782]]}, "structure_after_r2SCAN": {"cell_angstrom": [10.5, 10.5, 30.0], "elements": "O O O O Si O Si O O O O O Si O O Si Si Si O Si Si O O O Si O Si O O Si O O O Si O O O O O Si Si O O Si O O O O O Si Si O O O O O O Si Si O Si O O O Si Si O O Si O O Si O Hf Hf O O O O O O O O O O O O Hf O O Hf Hf O O O Hf Hf O O Hf O Hf Hf O Hf Hf Hf Hf O O Hf O Hf O O O O O O O O O O Hf O O O O Hf Hf Hf Hf O O O O Hf O Hf O O Hf O O O O O O W O Ba Ba Ba O O Ba O Ba O O O Ba W O", "tags": "01001111001000010100011011110001001000001110110010001011111100011010110121211222221112211222122211121112112111222212111121112122211212222221211111111111111111111111", "positions_angstrom": [[7.958, 3.794, 7.739], [6.347, 8.781, 10.128], [5.118, 6.359, 5.439], [9.864, 5.05, 6.188], [2.883, 9.711, 9.648], [0.76, 2.862, 9.842], [3.228, 4.734, 10.923], [5.727, 0.243, 11.719], [9.252, 0.925, 7.89], [0.346, 1.408, 5.758], [4.536, 1.144, 13.819], [6.62, 9.999, 7.753], [1.799, 3.466, 8.702], [5.679, 4.941, 7.528], [5.818, 0.955, 5.58], [8.277, 10.316, 13.588], [1.825, 1.175, 6.435], [6.971, 10.013, 10.992], [1.164, 7.209, 6.646], [4.845, 2.131, 6.131], [5.746, 4.946, 5.895], [6.42, 3.502, 9.799], [5.892, 2.873, 12.33], [1.703, 10.051, 6.441], [0.902, 1.391, 10.55], [6.54, 7.324, 12.623], [7.791, 6.487, 12.015], [7.404, 4.914, 11.775], [5.318, 7.782, 7.769], [0.31, 5.913, 7.22], [3.46, 8.271, 6.094], [2.464, 6.12, 10.502], [8.858, 8.914, 8.92], [5.643, 9.071, 8.702], [2.81, 8.69, 10.919], [2.117, 8.838, 8.519], [7.311, 4.863, 5.43], [4.976, 3.59, 5.379], [1.847, 2.175, 7.723], [2.095, 8.552, 6.921], [9.515, 7.534, 9.531], [1.616, 10.27, 13.714], [7.709, 0.539, 9.988], [9.296, 1.217, 6.261], [8.772, 6.516, 13.333], [3.138, 3.835, 9.525], [4.357, 10.012, 9.02], [9.771, 6.56, 8.245], [8.465, 6.917, 10.599], [6.4, 3.652, 8.212], [5.002, 7.804, 6.169], [8.697, 2.614, 5.685], [0.388, 7.742, 10.353], [8.28, 0.032, 5.712], [10.296, 0.298, 10.123], [9.675, 0.553, 13.904], [2.599, 4.089, 12.229], [9.021, 0.024, 9.183], [5.803, 1.365, 12.925], [1.535, 7.227, 12.741], [6.719, 10.214, 6.116], [3.318, 1.574, 5.857], [5.481, 2.404, 7.641], [0.702, 1.712, 12.11], [0.743, 1.089, 13.652], [8.514, 4.124, 6.243], [2.301, 0.642, 10.137], [6.064, 8.851, 5.491], [6.12, 4.082, 11.268], [8.099, 9.641, 12.109], [1.253, 4.799, 7.952], [1.753, 7.412, 11.181], [6.048, 2.222, 22.628], [8.559, 9.503, 20.375], [7.513, 2.219, 24.021], [10.059, 7.887, 20.856], [7.686, 3.812, 20.317], [0.795, 5.722, 22.632], [0.796, 9.226, 22.628], [0.798, 2.225, 22.638], [8.771, 9.235, 22.43], [3.56, 7.476, 24.387], [7.687, 0.713, 19.612], [9.834, 2.795, 18.404], [8.234, 6.575, 16.27], [6.366, 3.967, 24.45], [3.523, 9.236, 22.432], [0.582, 7.838, 19.258], [7.19, 1.019, 13.729], [3.558, 3.974, 24.398], [4.936, 7.47, 22.922], [7.518, 5.719, 24.02], [5.217, 4.571, 20.674], [1.121, 7.474, 24.44], [8.774, 2.223, 22.439], [4.93, 0.472, 22.92], [2.167, 10.327, 17.545], [9.828, 6.22, 18.478], [2.186, 7.166, 20.218], [10.18, 0.475, 22.923], [6.03, 5.628, 15.011], [3.538, 5.704, 20.273], [3.63, 9.093, 20.319], [6.371, 7.47, 24.446], [6.542, 4.71, 16.66], [8.003, 7.349, 18.145], [7.518, 9.224, 24.017], [1.301, 3.018, 19.297], [9.951, 0.474, 20.804], [4.649, 0.191, 20.779], [2.268, 5.722, 24.017], [6.045, 9.221, 22.632], [2.266, 2.223, 24.026], [8.805, 3.974, 24.394], [-0.043, 3.535, 20.764], [1.114, 0.472, 24.449], [2.385, 1.606, 18.374], [2.723, 3.93, 20.187], [8.263, 3.73, 16.398], [7.558, 7.565, 20.167], [8.805, 0.471, 24.395], [9.3, 8.922, 18.561], [1.629, 7.609, 17.246], [6.974, 5.586, 20.599], [6.362, 0.472, 24.446], [1.374, 4.35, 17.77], [3.556, 0.475, 24.394], [1.117, 3.976, 24.452], [10.183, 7.475, 22.918], [8.897, 2.268, 20.286], [9.821, 4.654, 17.225], [10.182, 3.971, 22.926], [0.516, 5.502, 15.832], [8.772, 5.725, 22.434], [8.81, 7.476, 24.388], [3.525, 5.72, 22.434], [2.267, 9.227, 24.016], [3.523, 2.227, 22.44], [4.93, 3.968, 22.925], [1.022, 2.382, 14.563], [6.047, 5.718, 22.635], [7.125, 7.23, 14.599], [4.781, 7.416, 20.758], [5.19, 3.433, 16.903], [6.842, 5.653, 18.499], [3.494, 5.806, 18.16], [5.984, 0.59, 16.701], [4.818, 5.024, 11.172], [2.193, 5.925, 16.882], [3.133, 5.927, 15.433], [3.6, 3.27, 14.656], [0.272, 4.513, 13.102], [3.798, 9.138, 13.367], [3.494, 9.897, 16.022], [1.767, 9.525, 19.372], [8.738, 0.888, 16.786], [5.581, 8.528, 15.206], [0.254, 8.281, 14.774], [4.191, 9.405, 18.346], [8.174, 9.149, 14.696], [0.506, 10.238, 16.67], [5.086, 2.221, 19.304], [5.213, 9.536, 16.727], [6.556, 8.586, 17.604]]}, "run_times": ["melt and quench of 2 cells with the learned potential PET-MAD, 64 runs (164 atoms): 1,806 to 5,911 s each on 4 vCPUs (AMD EPYC, Intel Xeon).", "r²SCAN relaxation, 127 runs (164 atoms): 127 to 850 s each on 16 vCPUs (AMD EPYC, Intel Xeon).", "HSE06 single point, 4 runs (164 atoms): 457 to 719 s each on 16 vCPUs (AMD EPYC)."]}